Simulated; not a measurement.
{"material": "amorphous Ti₀.₈Be₀.₂O₁.₈ on 4H-SiC", "family": "amorphous insulators on GaN and silicon carbide", "design": {"channel": "4H-SiC", "host": "Ti", "guest": "Be", "share": 0.2, "nitrogen": 0}, "what": "one cell of amorphous Ti₀.₈Be₀.₂O₁.₈", "formula": "Be8Ti32O72", "method": "Quenched from the melt with the learned potential PET-MAD, which also gave the vibrations, and relaxed with its cell in r²SCAN (our DFT code). The gap with vibrations is from one snapshot, so its difference from the gap at rest is noisy. A gap is at Γ. It passes over one filled level for every 20 anions, and up to as many empty ones that are spread over fewer than ten atoms. Our DFT code is version 0.2.0, and VASP is version 6.6.1, in our patched build r10. PET-MAD gives forces in two ways, as the gradient of its energy and by a quicker direct prediction, which needn't agree with it. This cell was quenched with the gradient, and the glasses in the method's own check against measurements with the direct forces. The optical permittivity is from r²SCAN in VASP.", "check_against_measurements": {"summary": "Barriers for holes were compared with 18 photoemission values from three groups, mostly of simple oxides on GaN. A change of insulator within one group's values was 0.63 eV off, against 1.03 eV for predicting no change, but among the metal oxides alone it was hardly better than predicting no change. Barriers for electrons failed the same check (1.6 eV off, no better than no change), and oxynitrides, the interface's own dipole and the other properties are unchecked.", "properties": {"barrier for holes": {"bar": "missed, with an error in a change of 0.63 eV, where 0.5 was allowed and predicting no change gives 1.03", "least_change_taken_as_resolved": "0.65 eV"}}, "failed": {"barrier for electrons": "an error in a change of 1.63 eV, against a bar of 0.50 and 1.60 for predicting no change"}}, "known_limit": "Against 12 measured cases on GaN and SiC, ten of this method's conduction edges were within about 0.8 eV, as often high as low. MgO's was about 3 eV too low, and that of an oxide of Al and Ti 1.5 eV too high. So a change in the barrier for electrons between insulators was no better than predicting none.", "caveats": ["By our own rule, a cell is partly crystallised if its cations' strongest Bragg peak is over half a perfect crystal's. Glassy ones have 0.15 to 0.4 of it, and some lie between.", "The hybrid's gaps of these glasses can miss those of real films by about 2 eV either way. Silica's is 9.9 eV against a measured 8.9 (Afanas'ev and Stesmans, 2000), and MgO's barriers on GaN are 2.3 eV for holes and 0.1 for electrons, against a measured 1.2 and 2.8 (Supardan and colleagues, 2019)."], "quench_ps": 14.4, "partly_crystallised": false, "density_g_cm3": 3.273, "optical_permittivity_zz": 4.375, "gap_ev": {"r2scan": 3.2, "hse06": 4.37, "dielectric_dependent_pbe0": 4.933, "dielectric_dependent_pbe0_with_vibrations": 4.625}, "cations": {"Be": {"anions_around": 3.625, "median_bond_angstrom": 1.62}, "Ti": {"anions_around": 5.406, "median_bond_angstrom": 1.935}}, "largest_force_left_ev_angstrom": 0.057, "structure_from_learned_potential": {"lattice_angstrom": [[11.204, 0.0, 0.0], [0.0, 11.204, 0.0], [0.0, 0.0, 11.204]], "sites_fractional": [["O", 0.1, 0.4137, 0.8935], ["O", 0.8904, 0.0102, 0.0806], ["O", 0.1461, 0.1548, 0.4551], ["Ti", 0.6227, 0.4548, 0.554], ["Ti", 0.565, 0.7796, 0.6207], ["O", 0.1894, 0.923, 0.544], ["O", 0.7652, 0.335, 0.855], ["Ti", 0.4396, 0.588, 0.1079], ["Ti", 0.7161, 0.6709, 0.0912], ["O", 0.7733, 0.1214, 0.6706], ["Be", 0.9085, 0.241, 0.2398], ["O", 0.2832, 0.5835, 0.1639], ["O", 0.2464, 0.8456, 0.2976], ["Ti", 0.4366, 0.0565, 0.1713], ["Ti", 0.6407, 0.8844, 0.258], ["Ti", 0.4713, 0.3487, 0.3281], ["Ti", 0.1163, 0.0219, 0.8906], ["O", 0.0133, 0.894, 0.8766], ["Ti", 0.4105, 0.7965, 0.3415], ["O", 0.9221, 0.573, 0.278], ["O", 0.6806, 0.896, 0.6108], ["O", 0.4861, 0.9469, 0.3003], ["Ti", 0.197, 0.4934, 0.263], ["Ti", 0.7541, 0.3285, 0.0339], ["O", 0.0199, 0.2011, 0.1673], ["O", 0.5574, 0.3733, 0.6929], ["O", 0.6511, 0.041, 0.185], ["Be", 0.0092, 0.0839, 0.0944], ["O", 0.1368, 0.6182, 0.3595], ["O", 0.0859, 0.4281, 0.169], ["O", 0.7668, 0.9116, 0.3537], ["O", 0.8364, 0.7368, 0.0091], ["O", 0.6513, 0.8516, 0.0799], ["O", 0.767, 0.5103, 0.0931], ["O", 0.2531, 0.3046, 0.0238], ["Ti", 0.9782, 0.6185, 0.4232], ["Ti", 0.0499, 0.7749, 0.7175], ["O", 0.1245, 0.0477, 0.7215], ["O", 0.707, 0.4989, 0.4086], ["O", 0.2233, 0.5932, 0.8861], ["O", 0.5861, 0.3348, 0.015], ["Ti", 0.8816, 0.8764, 0.4639], ["O", 0.0232, 0.6008, 0.0244], ["O", 0.3057, 0.115, 0.2362], ["O", 0.3278, 0.7209, 0.4633], ["O", 0.4003, 0.4691, 0.9862], ["Ti", 0.4192, 0.1147, 0.8265], ["Ti", 0.9973, 0.7708, 0.0003], ["O", 0.3235, 0.3546, 0.2414], ["O", 0.9196, 0.2693, 0.3808], ["Ti", 0.1792, 0.778, 0.4476], ["O", 0.3243, 0.451, 0.7242], ["O", 0.4957, 0.4377, 0.4615], ["O", 0.1839, 0.7868, 0.999], ["O", 0.9779, 0.4803, 0.5066], ["Be", 0.2595, 0.729, 0.8885], ["Ti", 0.6897, 0.2665, 0.7392], ["O", 0.7084, 0.1598, 0.3946], ["Be", 0.5847, 0.1986, 0.9641], ["O", 0.7458, 0.94, 0.8683], ["O", 0.7785, 0.258, 0.1899], ["Ti", 0.2561, 0.2231, 0.3514], ["O", 0.9213, 0.3669, 0.0362], ["O", 0.4193, 0.8436, 0.6408], ["O", 0.5986, 0.7485, 0.778], ["O", 0.5742, 0.6493, 0.0123], ["O", 0.2859, 0.9983, 0.874], ["O", 0.3929, 0.7717, 0.9264], ["O", 0.743, 0.3278, 0.5799], ["O", 0.0106, 0.6614, 0.816], ["Ti", 0.6934, 0.6542, 0.4131], ["Ti", 0.4224, 0.3303, 0.0761], ["Ti", 0.7456, 0.0021, 0.0311], ["Ti", 0.7838, 0.9613, 0.7159], ["O", 0.3581, 0.9366, 0.0953], ["O", 0.5662, 0.7759, 0.4262], ["Be", 0.0831, 0.5606, 0.8959], ["Ti", 0.2876, 0.9327, 0.6799], ["O", 0.7169, 0.158, 0.9949], ["Be", 0.4241, 0.3599, 0.7295], ["O", 0.1291, 0.0105, 0.0699], ["Ti", 0.5545, 0.8059, 0.9193], ["O", 0.3879, 0.2398, 0.4288], ["O", 0.5385, 0.2318, 0.24], ["O", 0.0294, 0.8158, 0.1499], ["Be", 0.3727, 0.9153, 0.9558], ["Ti", 0.0872, 0.3011, 0.0232], ["O", 0.3708, 0.2691, 0.8251], ["Ti", 0.0633, 0.083, 0.5724], ["O", 0.047, 0.1625, 0.9371], ["O", 0.5021, 0.9616, 0.9063], ["O", 0.919, 0.8785, 0.6527], ["O", 0.0092, 0.8237, 0.3918], ["O", 0.2097, 0.8019, 0.7628], ["O", 0.3809, 0.0706, 0.6785], ["O", 0.9202, 0.0423, 0.493], ["Ti", 0.1848, 0.8719, 0.1363], ["O", 0.5784, 0.1709, 0.8206], ["O", 0.0776, 0.703, 0.5691], ["O", 0.8351, 0.7056, 0.4797], ["Ti", 0.9381, 0.5098, 0.1246], ["Ti", 0.8112, 0.1898, 0.5021], ["Be", 0.6746, 0.1738, 0.2521], ["O", 0.4625, 0.7169, 0.2173], ["O", 0.5001, 0.465, 0.1911], ["O", 0.9949, 0.2319, 0.6045], ["Ti", 0.0341, 0.3323, 0.4786], ["O", 0.4565, 0.1593, 0.0287], ["O", 0.6214, 0.6193, 0.5782], ["O", 0.1697, 0.3734, 0.3938], ["O", 0.7032, 0.7102, 0.2517], ["Ti", 0.2699, 0.4358, 0.8726]]}, "structure_after_r2scan": {"lattice_angstrom": [[11.36, 0.017, -0.016], [0.017, 11.244, -0.009], [-0.016, -0.009, 10.947]], "sites_fractional": [["O", 0.101, 0.4159, 0.8916], ["O", 0.8866, 0.0116, 0.0873], ["O", 0.1421, 0.152, 0.4538], ["Ti", 0.6257, 0.458, 0.5566], ["Ti", 0.5671, 0.7836, 0.619], ["O", 0.1955, 0.9169, 0.5401], ["O", 0.7649, 0.3366, 0.8536], ["Ti", 0.4385, 0.5869, 0.108], ["Ti", 0.7154, 0.6661, 0.0866], ["O", 0.7711, 0.1231, 0.6693], ["Be", 0.9056, 0.2416, 0.2379], ["O", 0.2854, 0.5825, 0.1681], ["O", 0.2483, 0.8417, 0.2968], ["Ti", 0.4365, 0.0549, 0.1731], ["Ti", 0.6374, 0.8802, 0.2578], ["Ti", 0.4672, 0.348, 0.3338], ["Ti", 0.1182, 0.0213, 0.8926], ["O", 0.0117, 0.8953, 0.8749], ["Ti", 0.4106, 0.7959, 0.3429], ["O", 0.9227, 0.568, 0.2808], ["O", 0.6851, 0.8952, 0.6086], ["O", 0.4848, 0.9464, 0.3041], ["Ti", 0.197, 0.4909, 0.2643], ["Ti", 0.7581, 0.3303, 0.0323], ["O", 0.017, 0.2014, 0.167], ["O", 0.5585, 0.3753, 0.6953], ["O", 0.6423, 0.0408, 0.1824], ["Be", 0.0045, 0.0805, 0.1034], ["O", 0.1343, 0.616, 0.3611], ["O", 0.0874, 0.427, 0.1668], ["O", 0.7666, 0.9067, 0.346], ["O", 0.8365, 0.734, 0.0074], ["O", 0.6505, 0.8499, 0.0762], ["O", 0.7679, 0.5074, 0.0895], ["O", 0.2514, 0.3033, 0.0237], ["Ti", 0.9795, 0.6128, 0.4316], ["Ti", 0.0535, 0.7798, 0.7183], ["O", 0.126, 0.0413, 0.718], ["O", 0.7131, 0.5002, 0.4111], ["O", 0.2242, 0.5941, 0.889], ["O", 0.5847, 0.3339, 0.0122], ["Ti", 0.886, 0.8771, 0.458], ["O", 0.0251, 0.6009, 0.0274], ["O", 0.3088, 0.119, 0.2404], ["O", 0.3285, 0.7146, 0.4626], ["O", 0.3999, 0.4685, 0.9856], ["Ti", 0.4183, 0.1166, 0.827], ["Ti", 0.9941, 0.7689, 0.9962], ["O", 0.3224, 0.3556, 0.2462], ["O", 0.916, 0.2713, 0.3807], ["Ti", 0.1814, 0.7721, 0.4456], ["O", 0.3278, 0.4546, 0.7225], ["O", 0.4994, 0.4443, 0.4622], ["O", 0.1821, 0.7898, 0.9973], ["O", 0.9775, 0.4764, 0.5165], ["Be", 0.2596, 0.7294, 0.8885], ["Ti", 0.6871, 0.2655, 0.7383], ["O", 0.7039, 0.1574, 0.3937], ["Be", 0.5853, 0.1974, 0.9643], ["O", 0.7508, 0.9425, 0.8666], ["O", 0.7761, 0.2555, 0.1895], ["Ti", 0.2561, 0.2245, 0.356], ["O", 0.9205, 0.3639, 0.0356], ["O", 0.4234, 0.8488, 0.6368], ["O", 0.5986, 0.7511, 0.7798], ["O", 0.573, 0.646, 0.0103], ["O", 0.2862, 0.0004, 0.8742], ["O", 0.39, 0.7728, 0.929], ["O", 0.741, 0.3281, 0.5791], ["O", 0.0146, 0.666, 0.8189], ["Ti", 0.6987, 0.6546, 0.415], ["Ti", 0.4306, 0.3293, 0.0744], ["Ti", 0.7439, 0.0037, 0.0321], ["Ti", 0.7885, 0.9635, 0.7126], ["O", 0.3547, 0.9392, 0.0971], ["O", 0.5684, 0.7751, 0.4248], ["Be", 0.0875, 0.5621, 0.8987], ["Ti", 0.2896, 0.9339, 0.6771], ["O", 0.7159, 0.158, 0.9927], ["Be", 0.4267, 0.3638, 0.7312], ["O", 0.1241, 0.0127, 0.0746], ["Ti", 0.5492, 0.8056, 0.9228], ["O", 0.3848, 0.2435, 0.4392], ["O", 0.5362, 0.2352, 0.2399], ["O", 0.0274, 0.8156, 0.1499], ["Be", 0.3714, 0.9169, 0.9559], ["Ti", 0.0907, 0.2995, 0.021], ["O", 0.3745, 0.2727, 0.8269], ["Ti", 0.0583, 0.0809, 0.5713], ["O", 0.0527, 0.1642, 0.927], ["O", 0.4998, 0.9616, 0.9055], ["O", 0.9239, 0.8828, 0.6469], ["O", 0.0146, 0.8319, 0.3891], ["O", 0.2116, 0.8022, 0.7616], ["O", 0.3766, 0.0744, 0.6759], ["O", 0.9152, 0.045, 0.4876], ["Ti", 0.179, 0.8711, 0.1377], ["O", 0.5764, 0.1698, 0.8176], ["O", 0.0752, 0.7019, 0.5684], ["O", 0.8412, 0.707, 0.4782], ["Ti", 0.9388, 0.5082, 0.1252], ["Ti", 0.8082, 0.1893, 0.4998], ["Be", 0.6702, 0.1731, 0.2497], ["O", 0.4637, 0.721, 0.2138], ["O", 0.4984, 0.4648, 0.193], ["O", 0.993, 0.2279, 0.6088], ["Ti", 0.0315, 0.3292, 0.4815], ["O", 0.4581, 0.1583, 0.0279], ["O", 0.6265, 0.6219, 0.5809], ["O", 0.1662, 0.3716, 0.3981], ["O", 0.7007, 0.7056, 0.2489], ["Ti", 0.2697, 0.4367, 0.8712]]}, "run_times": ["r²SCAN and HSE06 on the channel's crystal in our DFT code (8 atoms): 8 s on 16 vCPUs (Intel Xeon).", "melt and quench of the insulator on the channel with PET-MAD, 10 runs (278 atoms): 843 to 2,107 s each on 16 vCPUs (AMD EPYC, Intel Xeon).", "r²SCAN relaxation of the stack in our DFT code, 10 runs (374 atoms): 206 to 611 s each on 16 vCPUs (AMD EPYC, Intel Xeon).", "melt, quench and vibrations of the glass with PET-MAD, on its energy's gradient, 6 runs (112 atoms): 4,321 to 5,025 s each on 4 vCPUs (AMD EPYC).", "r²SCAN relaxation of the glass in our DFT code, 6 runs (112 atoms): 173 to 954 s each on 16 vCPUs (AMD EPYC, Intel Xeon).", "levels of the glass in our DFT code, once with HSE06 and twice with dielectric-dependent PBE0, 6 runs (112 atoms): 265 to 549 s each on 16 vCPUs (AMD EPYC)."]}